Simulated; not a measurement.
{"formula": "Sr2AuIn7", "space_group": "P4mm", "property": "optical response and colour of a metal", "method": {"name": "r²SCAN", "program": "dft", "known_error": "In our tests on 21 metals, its reflectance near 633 nm missed the measured one by 4 percentage points in the median, but by 19 to 28 in copper, TiN and AuAl₂, and in an earlier test by 38 in VN."}, "notes": ["The spectrum is that of independent particles, without local fields or spin–orbit coupling. The free electrons' damping isn't calculated, but taken as 0.1 eV. The transitions between bands are smeared by 0.1 eV, and their lifetimes, which would smooth peaks and dips, are left out.", "A reflectance is a flat surface's at normal incidence, and the colour is that of its mirror reflection in daylight. They and ε are means over polarisations. The film is free-standing and has that mean ε, and the sunlight is AM1.5G. The sphere is far smaller than the wavelength, and a value for a range is a mean over photon energy. The dip is the lowest clear local minimum from 390 to 750 nm, and its place is only rough.", "The lowest plasmon is taken as the first energy at which ε₁ rises through zero with an ε₂ under 2, or under 5 if that zero is sharp. The strongest peak of energy loss can lie far higher. Over 8 eV ε₁ often grazes zero, so the plasmon can be many eV wide, and another zero could have counted. Its energy hasn't been tested against measurement."], "structure": {"cell": {"a": 4.706, "c": 12.466}, "sites": [["Sr", "1a", 0, 0, 0], ["Sr", "1b", 0.5, 0.5, 0.4856], ["Au", "1a", 0, 0, 0.3797], ["In", "1a", 0, 0, 0.5948], ["In", "1b", 0.5, 0.5, 0.1093], ["In", "1b", 0.5, 0.5, 0.8847], ["In", "2c", 0.5, 0, 0.2552], ["In", "2c", 0.5, 0, 0.7412]], "relaxed_in": "r²SCAN", "starting_structure": "a guess, made by putting other elements into another crystal's structure, and relaxing or resizing it with learned potentials"}, "values": {"unscreened_plasma_energy_of_free_electrons_eV": 4.44, "least_unscreened_plasma_energy_over_polarisations_eV": 2.24, "polarisation_of_plasmon_and_onset": "across c", "lowest_plasmon_eV": 10.96, "interband_onset_eV": null, "reflectance_percent": {"450 nm": 63, "550 nm": 62, "633 nm": 61, "650 nm": 61}, "permittivity_at_633_nm": {"ε1": -4.1, "ε2": 26}, "dip_in_reflectance": {"wavelength_nm": 520, "reflectance_percent": 61}, "interband_ε2": {"0.5 eV": 39, "0.75 eV": 32, "1 eV": 22, "1.25 eV": 29, "1.5 eV": 39, "2 eV": 26, "3 eV": 15, "5 eV": 3.3}, "plasmonic_quality_−ε1/ε2_at_633_nm": 0.15, "colour_CIELAB": {"L*": 83, "a*": 1, "b*": -1, "C*": 2}, "sunlight_absorbed_by_an_opaque_piece_percent": 36, "daylight_through_a_10_nm_film_percent": 18, "width_of_hyperbolic_range_eV": 0.0, "absorption_of_a_small_sphere_in_water_um2_per_um3": {"400 to 700 nm": 12, "700 to 1350 nm": 4.5}, "mean_interband_ε2_from_800_to_2500_nm": 30}, "ground_state": {"method": "r²SCAN", "program": "dft", "energy_above_hull_meV_per_atom": 0, "magnetic_order": "none"}, "notes_on_the_results": {"notes": ["The free electrons' plasma energy is 4.44 eV (5.2 across c and 2.2 along c). The plasmon is given for light polarised across c, where the crystal conducts best. That polarisation's ε₁ first rises through zero at 1.15 eV, but with an ε₂ of 18 that is too damped to count as a plasmon. The lowest zero that is sharp, or has little loss, is the plasmon at 10.96 eV.", "Up to 8 eV, the mean ε₂ of the transitions between bands has a local peak of 39 at 1.5 eV. For light polarised across c, the ε₂ of the transitions between bands is already over 1 at 0.3 eV, the lowest energy that is looked at, so no onset is given. A clear window, in which it stays under 1 just above the plasmon, is looked for only where the plasmon lies under 5 eV.", "The absorption of a small sphere of it in water has no strong, clear peak between 0.5 and 5 eV, but rises to 136 μm² per μm³ by 5 eV. The sphere's plasmon needs ε₁ near −3.5 and a small ε₂.", "From 0.3 eV, the lowest energy that is looked at, to 1.15 eV, ε₁ is negative for one polarisation and positive for another, and that is the widest of several such stretches. But to count as hyperbolic it has to be larger in size than ε₂ in both, and no such range is 0.05 eV wide. Within that stretch it comes nearest at 1.00 eV, where ε is −13 + 18i across c and 23 + 37i along c."]}, "run_times": {"this_property": ["r²SCAN single point with independent-particle optics (10 atoms, 256 k-points, 128-point k-mesh for the optics, 152 bands, k·p interpolation between the k-points): 2.2 min on 4 vCPUs (AMD EPYC)."]}}